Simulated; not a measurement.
{"formula": "C10H8FNO4", "space_group": "P-1", "property": "refractive index and optical absorption", "method": {"name": "r²SCAN+rVV10 by independent particles, moved to HSE06's gap, without excitons, local fields, phonons or spin–orbit coupling", "program": "dft", "known_error": "In our tests on three crystals of molecules or rare-gas atoms the refractive index was 6 to 9% too high, partly because their relaxed cells are denser than the measured ones."}, "notes": ["Local fields, which are strong in a molecule or a molecular ion, would lower the index most along its bonds, and can halve the birefringence, though they hardly changed a carbonate's.", "The onsets rest on HSE06's gap, which is too narrow in such crystals, and leave out excitons, which lower a real edge and so take back much of that error, or reverse it. In our two tests, that gap lay 0.3 and 0.4 eV above the measured edge of absorption.", "Coordinates of k are in the reciprocal axes of the conventional cell."], "caution": "The crystal's structure or ground state is in some doubt; see the notes after the results.", "structure": {"cell": {"a": 6.666, "b": 8.086, "c": 9.092, "alpha": 84.48, "beta": 84.21, "gamma": 67.11}, "sites": [["C", "2i", 0.0268, 0.1868, 0.069], ["C", "2i", 0.0345, 0.5899, 0.1895], ["C", "2i", 0.0414, 0.0676, 0.199], ["C", "2i", 0.1721, 0.3248, 0.8647], ["C", "2i", 0.1765, 0.7265, 0.9916], ["C", "2i", 0.2056, 0.4633, 0.645], ["C", "2i", 0.1993, 0.0084, 0.296], ["C", "2i", 0.2082, 0.2142, 0.991], ["C", "2i", 0.2156, 0.6131, 0.119], ["C", "2i", 0.3788, 0.0692, 0.3111], ["H", "2i", 0.089, 0.9817, 0.7782], ["H", "2i", 0.2374, 0.5843, 0.6129], ["H", "2i", 0.2519, 0.3701, 0.5566], ["H", "2i", 0.3707, 0.147, 0.0282], ["H", "2i", 0.377, 0.5521, 0.1597], ["H", "2i", 0.3499, 0.1966, 0.2485], ["H", "2i", 0.3845, 0.0894, 0.427], ["H", "2i", 0.4609, 0.0286, 0.7247], ["O", "2i", 0.0274, 0.8262, 0.4183], ["O", "2i", 0.0242, 0.4877, 0.3136], ["O", "2i", 0.3189, 0.3733, 0.7742], ["O", "2i", 0.3374, 0.8044, 0.4898], ["N", "2i", 0.1851, 0.8722, 0.4076], ["F", "2i", 0.3491, 0.7554, 0.921]], "relaxed_in": "r²SCAN+rVV10", "starting_structure": "a measured one from the Crystallography Open Database"}, "values": {"refractive_index_at_long_wavelengths": 1.96, "electronic_permittivity": 3.84, "refractive_index_at_589_nm": 2.32, "refractive_index_at_589_nm_by_polarisation": {"at 37° from b": 1.52, "at 6° from a": 1.9, "at 37° from c": 3.19}, "birefringence_at_long_wavelengths": 0.921, "birefringence_at_589_nm": 1.67, "abbe_number": null, "onset_of_direct_absorption_at_1_per_μm_eV": 2.48, "onset_above_band_gap_eV": 0.08, "onset_of_direct_absorption_at_10_per_μm_eV": 2.52, "direct_absorption_at_589_nm_per_μm": 0, "efficiency_of_an_ideal_solar_cell_0.5_μm_thick_by_direct_absorption_percent": 10.7}, "ground_state": {"method": "r²SCAN+rVV10", "program": "dft", "energy_above_hull_meV_per_atom": 433, "magnetic_order": "none"}, "notes_on_the_results": {"notes": ["Every transition is moved up by 0.74 eV, which makes the least direct gap 2.48 eV, as in HSE06. The band gap in HSE06 is 2.40 eV, and without phonons nothing is absorbed between the two.", "The transition across r²SCAN+rVV10's least direct gap, at a point near k = (0.5, 0, 0.25), is weak: its Kane energy 2|p|²/m is 0.17 eV, as a mean over polarisations. The first transition at that point whose mean Kane energy is 1 eV or more lies 2.43 eV higher. But absorption is strong just above that gap, so the transition across the least direct gap doesn't describe the edge.", "Some polarisation reaches 1 per μm at 2.48 eV, and each has done so by 2.87 eV. But they don't all reach it at once until 4.21 eV.", "Up to 9 eV, the mean ε₂, smoothed by 0.1 eV, has 6 peaks, of which the lowest in energy and the most prominent are 10 at 2.7 eV, 2.5 at 5.3 eV, 3.3 at 6.2 eV and 1.2 at 7.3 eV.", "The mean index rises by 1.4318 from 656 to 486 nm, for an Abbe number of 0.9, which doesn't count, since the crystal absorbs at or near those wavelengths.", "Sunlight (AM1.5G) offers 7.4 mA/cm² above the band gap of 2.40 eV, of which a film 500 nm thick on a mirror, with no reflection at its front, absorbs 5.5 by direct transitions. With only the radiative loss of a perfect absorber with that gap, a film's efficiency would be 10.7%.", "The remaining notes are on the crystal's structure and ground state.", "Its volume ends 8% smaller than in the measured structure from which it began. The calculation leaves out thermal and zero-point expansion.", "In our tests on crystals of molecules, so narrow a gap in r²SCAN+rVV10 was typically 25 to 40% narrower than HSE06's, which may itself be too narrow."]}, "run_times": {"this_property": ["HSE06 single point with band energies (48 atoms, 24 k-points, bands at 5 k-points): 33 s on 32 vCPUs (Intel Xeon).", "r²SCAN+rVV10 single point with independent-particle optics (48 atoms, 48 k-points, 24-point k-mesh for the optics, 196 bands, k·p interpolation between the k-points): 23 s on 16 vCPUs (AMD EPYC).", "r²SCAN+rVV10 single point with independent-particle optics (48 atoms, 48 k-points, 1 k-point for the optics, 62 empty bands): 15 s on 16 vCPUs (AMD EPYC).", "Together these used 28 vCPU-minutes."]}}